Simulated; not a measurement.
{"formula": "CsTmZnTe3", "space_group": "Cmcm", "property": "point defect", "of": {"defect": "Zr on Tm's site"}, "method": {"name": "r²SCAN+rVV10 supercell at one k-point, searched from several starting structures in PBEsol, corrected for its size, and set against HSE06's band edges", "program": "VASP 6.6.1, with our DFT code for the band edges and the permittivity, and pydefect 0.10.1 for the correction", "known_error": "Twenty donors' levels were 0.15 eV from measured ones on average, but the seven deeper than 0.1 eV were 0.4 off and the worst 1.4; formation energies were 0.5 eV off for Schottky and Frenkel pairs, nearly all in halides, and a like calculation of neutral oxygen vacancies was 0.8 eV off."}, "notes": ["Charges from +1 to −1 were calculated, in a supercell of 48 atoms whose images lie 10.6 Å apart. There, at one mean-value k-point, away from Γ, VASP relaxed twelve defect structures with PBEsol, and then, with r²SCAN+rVV10, the best at each charge that the defect held. A relaxation stops, often at its first step in the second functional, once it is predicted to gain under 4 meV more in the first or 8 meV in the second, and that gain is counted. One that runs out of steps may have up to 50 meV left. The size correction (after Kumagai and Oba) uses a static permittivity of 7.1 to 13.5 by axis.", "The competing phases have Tm only as trivalent, so a real phase with another valence could raise the defect's least cost.", "Where Zr has a partly filled d or f shell, its levels are less sure, since r²SCAN misplaces such a shell.", "Each charge's spin was chosen at a k-point that splits degenerate levels, and in PBEsol unless another came close there, so a higher one may be the true one. Only the nearest neighbours are listed, so longer bonds may be left out.", "The remaining notes are on the crystal's structure and ground state.", "Tm is calculated as trivalent, with its 4f electrons held in the core, so their moment and levels are left out. Its PAW file is pslibrary's, regenerated with an added f projector that was set by agreement with VASP.", "Tm's empty 4f level may really lie below the conduction band, and narrow the gap.", "The gap in r²SCAN+rVV10 is typically 20 to 30% too narrow, by our tests.", "With spin–orbit coupling a gap in r²SCAN+rVV10 is usually too narrow, so it needn't be nearer the real one than the gap without.", "The ground state's values with spin–orbit coupling are our DFT code's without it, plus the changes that VASP finds in r²SCAN, since our DFT code can't add it with our PAW files that hold 4f electrons in the core."], "caution": "The crystal's structure or ground state is in some doubt; see the notes after the results.", "structure": {"cell": {"a": 4.346, "b": 16.742, "c": 11.509}, "sites": [["Cs", "4c", 0, 0.2549, 0.25], ["Tm", "4a", 0, 0, 0], ["Zn", "4c", 0, 0.5401, 0.25], ["Te", "4c", 0, 0.9419, 0.25], ["Te", "8f", 0, 0.3784, 0.5547]], "relaxed_in": "r²SCAN+rVV10", "starting_structure": "a measured one from the Crystallography Open Database"}, "values": {"host_band_gap_eV": 2.09, "stable_charges": [1, 0, -1], "transition_levels": [{"charges": "+1/0", "above_valence_band_eV": 1.14, "below_conduction_band_eV": 0.95}, {"charges": "0/-1", "above_valence_band_eV": 1.86, "below_conduction_band_eV": 0.23}], "formation_energy_with_fermi_level_at_valence_band_top_eV": {"+1": -0.75, "0": 0.39, "-1": 2.24}, "formation_energy_with_fermi_level_in_mid_gap_eV": 0.29, "growth_for_these_energies": {"favours_the_defect": "most", "chemical_potentials_from_elements_at_0_K_eV": {"Zr": -1.19, "Tm": -2.87}, "in_equilibrium_with": ["solid Zr₅Zn₃₉ from the Materials Project", "solid Cs₂Zn₃Te₄ (structure by analogy)", "solid CsZr₅Te₈ from Alexandria", "solid Cs₂ZrTe₃ (structure by analogy)"]}, "unpaired_electrons_outside_4f_shells": {"+1": 0, "0": 1, "-1": 2}, "capture_of_a_carrier": {"charge_before": 0, "captures": "hole", "zero_phonon_line_eV": 1.14, "relaxation_energy_eV": 0.25, "mean_phonon_energy_meV": 17, "huang_rhys_factor": 15.2, "classical_barrier_to_nonradiative_capture_eV": 0.77, "emission_peak_if_radiative_eV": 0.88, "emission_width_at_300_K_eV": 0.27}}, "ground_state": {"method": "r²SCAN+rVV10", "program": "our DFT code", "energy_above_hull_meV_per_atom": 0, "magnetic_order_without_4f_moments": "none"}, "notes_on_the_results": {"notes": ["Aligned by the mean electrostatic potential, HSE06's valence-band top lies 0.22 eV below r²SCAN+rVV10's, and its conduction-band bottom 0.16 eV above r²SCAN+rVV10's, whose gap is 1.71 eV with the supercell's settings. These values leave out spin–orbit coupling, which narrows the ground state's gap by 0.24 eV. The 4f electrons of Tm are held in the core, so any band edge, level or trapping that they would bring is left out. Unless it is said below, a deep level stays put while those edges move, so its depth changes by that edge's shift.", "At a charge of +1, it has 6 Te at 2.94 to 2.96 Å and 4 Zn at 3.65 to 3.69 Å, where Tm had 6 Te at 3.04 Å and 4 Zn at 3.67 Å. At a charge of 0, with one unpaired electron and 86% of the atoms' spin on one Zr, it has 6 Te at 3.00 Å and 4 Zn at 3.64 to 3.68 Å, where Tm had 6 Te at 3.04 Å and 4 Zn at 3.67 Å. At a charge of −1, with two unpaired electrons and 77% of the atoms' spin on one Zr, it has 6 Te at 3.03 to 3.06 Å and 4 Zn at 3.63 to 3.67 Å, where Tm had 6 Te at 3.04 Å and 4 Zn at 3.67 Å.", "At a charge of 0 the defect can capture a hole from the valence-band top, which frees 1.14 eV. The atoms then move, by 2.4 amu^½ Å in mass-weighted distance, and give 0.25 eV to phonons, so the emission peaks at 0.88 eV. Of that relaxation, 0.12 eV is the correction for the cell's size, mostly for the ions' polarisation beyond it. The motion and its forces are only those within the cell. By the forces that set off that motion, the phonons' mean energy is 17 meV, and so the Huang–Rhys factor is 15. That makes the band 0.15 eV wide at half its height in the cold, and 0.27 eV at 300 K. The two states' parabolas cross 0.77 eV up, which is the classical barrier to capture without light. Any error in HSE06's gap passes into these energies. Stiff modes rule the phonons' mean energy, so the Huang–Rhys factor is a lower bound. This isn't the light of a transition within Zr's own d or f shells, which wasn't calculated. In our tests in GaN, this method's emission peaks were 0.15 to 0.9 eV too low.", "With the Fermi level less than 0.75 eV above the valence-band top its energy is below zero, so it would form until it had pushed the Fermi level back.", "The remaining notes are on the crystal's structure and ground state.", "The ground state's band edges weren't searched for again with spin–orbit coupling, so its gap with that may be too wide."]}, "run_times": {"this_property": ["Our DFT code, r²SCAN single point, 2 runs (12 atoms): 7 s (24 k-points) and 13 s (120 k-points) on 4 vCPUs (AMD EPYC).", "Our DFT code, r²SCAN single point with band energies (12 atoms, 24 k-points, bands at 49 k-points): 9 s on 16 vCPUs (Intel Xeon).", "Our DFT code, r²SCAN single point with band energies, 2 runs (12 atoms): 7 s (24 k-points, bands at 8 k-points) and 18 s (81 k-points, bands at 4 k-points) on 4 vCPUs.", "Our DFT code, HSE06 single point with band energies (12 atoms, 24 k-points, bands at 1 k-point): 2.1 min on 16 vCPUs (Intel Xeon).", "Our DFT code, r²SCAN DFPT Γ-point phonons, permittivity and Born charges with their ground state (12 atoms, 48 k-points, 768-point k-mesh for the field's response in a reduced basis): 4.2 min on one H100 GPU.", "pydefect, finite-size charge corrections, 14 runs: 2 to 3 s each on 4 vCPUs, summing to 34 s.", "Its runs, timed or not, include those on the perfect crystal, and any on an element, but not those behind its hull of competing phases."]}}